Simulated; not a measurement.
{"formula": "Ca2MgReN4", "space_group": "Pmn2_1", "property": "effective masses", "method": {"name": "r²SCAN without spin–orbit coupling or phonons, as the bare bands' conductivity masses, averaged over each edge's carriers at 300 K", "program": "The DFT code and BoltzTraP2 26.3.1", "known_error": "We have no test on magnets, whose masses depend strongly on the functional."}, "notes": ["A carrier's mass is the harmonic mean over directions.", "The distance to the next band is the least at one k-point, among the states within 0.1 eV of the edge.", "Spin–orbit coupling on its heavy atoms can change the masses markedly.", "The moments are held in their order, which a real crystal may have lost at 300 K. Another order, even of nearly the same energy, can halve or double a heavy mass.", "Values are capped at 50 mₑ. A heavier mass is only rough, and the interpolation's noise can make it far too light.", "The remaining notes are on the crystal's structure and ground state.", "r²SCAN can choose the wrong magnetic order, or give one to a crystal that really has none."], "caution": "Some of these results are doubtful; see the notes after them.", "values": {"electron_mass_mₑ": 2.4, "electron_masses_by_direction_mₑ": {"along c": 2.1, "along a": 2.6, "along b": 2.7}, "electron_density_of_states_mass_mₑ": 2.4, "effective_density_of_conduction_states_at_300_K_per_cm3": 9.4e+19, "distance_to_the_next_conduction_band_of_its_spin_eV": 0.0, "hole_mass_mₑ": 2.6, "hole_masses_by_direction_mₑ": {"along a": 1.0, "along c": 6.2, "along b": "over 50"}, "hole_density_of_states_mass_mₑ": 5.9, "effective_density_of_valence_states_at_300_K_per_cm3": 3.6e+20, "distance_to_the_next_valence_band_of_its_spin_eV": 0.0}, "structure": {"cell": {"a": 7.135, "b": 6.261, "c": 5.514}, "sites": [["Ca", "4b", 0.2441, 0.1761, 0], ["Mg", "2a", 0, 0.3546, 0.4912], ["Re", "2a", 0, 0.6701, 0.9821], ["N", "2a", 0, 0.4035, 0.1202], ["N", "2a", 0, 0.6545, 0.651], ["N", "4b", 0.232, 0.8004, 0.0583]], "relaxed_in": "r²SCAN", "starting_structure": "a calculated one from the Alexandria database"}, "ground_state": {"method": "r²SCAN", "program": "dft", "energy_above_hull_meV_per_atom": 46, "magnetic_order": "antiferromagnetic"}, "notes_on_the_results": {"notes": ["Holes: 1.00 mₑ along a, 6.17 along c and 160 along b, with a harmonic mean of 2.56. Their density-of-states mass, with all bands and valleys, is 5.95 mₑ. Two bands of one spin meet at the edge, to within 5 meV.", "The gap of these bands, 0.27 eV, is well under HSE06's, 0.91, but HSE06 can overstate the gaps of such compounds, so either may be the nearer.", "The real crystal may be a metal, without these band edges.", "The magnetic cell is twice as large as the crystal's primitive cell. That folds the bands, so the next band can be the same one, brought from another wavevector.", "The remaining notes are on the crystal's structure and ground state.", "In r²SCAN, a gap as narrow as this crystal's is often half the real one, or less."]}, "run_times": {"this_property": ["r²SCAN single point with band energies, 7 runs (32 atoms, 80 k-points, spin-polarised): from 29 s (bands at 1 k-point) to 5.9 min (bands at 320 k-points) on 16 vCPUs (Intel Xeon), summing to 21 min.", "BoltzTraP2, band interpolation and Boltzmann transport (32 atoms, 16 bands, 445 irreducible k-points): 13 s on 4 vCPUs (AMD EPYC).", "Together these used 5.7 vCPU-hours."]}}